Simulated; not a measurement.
{"formula": "HfTi3", "space_group": "Pmmn", "property": "optical response and colour of a metal", "method": {"name": "r²SCAN", "program": "dft", "known_error": "In our tests on 21 metals, its reflectance near 633 nm missed the measured one by 4 percentage points in the median, but by 19 to 28 in copper, TiN and AuAl₂, and in an earlier test by 38 in VN."}, "notes": ["The spectrum is that of independent particles, without local fields or spin–orbit coupling. The free electrons' damping isn't calculated, but taken as 0.1 eV. The transitions between bands are smeared by 0.1 eV, and their lifetimes, which would smooth peaks and dips, are left out.", "A reflectance is a flat surface's at normal incidence, and the colour is that of its mirror reflection in daylight. They and ε are means over polarisations. The film is free-standing and has that mean ε, and the sunlight is AM1.5G. The sphere is far smaller than the wavelength, and a value for a range is a mean over photon energy.", "The lowest plasmon is taken as the first energy at which ε₁ rises through zero with an ε₂ under 2, or under 5 if that zero is sharp. The strongest peak of energy loss can lie far higher. Over 8 eV ε₁ often grazes zero, so the plasmon can be many eV wide, and another zero could have counted. Its energy hasn't been tested against measurement."], "structure": {"origin_choice": 2, "cell": {"a": 4.73, "b": 6.012, "c": 5.228}, "sites": [["Hf", "2a", 0.25, 0.25, 0.1584], ["Ti", "2b", 0.25, 0.75, 0.1846], ["Ti", "4e", 0.25, 0.0039, 0.6604]], "relaxed_in": "r²SCAN", "starting_structure": "a calculated one from the Open Quantum Materials Database"}, "values": {"unscreened_plasma_energy_of_free_electrons_eV": 3.49, "least_unscreened_plasma_energy_over_polarisations_eV": 3.39, "polarisation_of_plasmon_and_onset": "none, as they are those of the mean ε", "lowest_plasmon_eV": 9.48, "interband_onset_eV": null, "reflectance_percent": {"450 nm": 58, "550 nm": 59, "633 nm": 60, "650 nm": 59}, "permittivity_at_633_nm": {"ε1": 1.9, "ε2": 30}, "interband_ε2": {"0.5 eV": 32, "0.75 eV": 49, "1 eV": 40, "1.25 eV": 37, "1.5 eV": 32, "2 eV": 30, "3 eV": 16, "5 eV": 8.9}, "colour_CIELAB": {"L*": 82, "a*": 1, "b*": 1, "C*": 2}, "sunlight_absorbed_by_an_opaque_piece_percent": 40, "daylight_through_a_10_nm_film_percent": 17, "width_of_hyperbolic_range_eV": 0.0, "absorption_of_a_small_sphere_in_water_um2_per_um3": {"400 to 700 nm": 12, "700 to 1350 nm": 3.8}, "mean_interband_ε2_from_800_to_2500_nm": 40}, "ground_state": {"method": "r²SCAN", "program": "dft", "energy_above_hull_meV_per_atom": 44, "magnetic_order": "none"}, "notes_on_the_results": {"notes": ["The free electrons' plasma energy is 3.49 eV (3.6 along a, 3.4 along b and 3.5 along c). The mean ε₁ first rises through zero at 0.50 eV, but with an ε₂ of 42 that is too damped to count as a plasmon. The lowest zero that is sharp, or has little loss, is the plasmon at 9.48 eV.", "Up to 8 eV, the mean ε₂ of the transitions between bands has a local peak of 49 at 0.8 eV. It is already over 1 at 0.3 eV, the lowest energy that is looked at, so no onset is given. A clear window, in which it stays under 1 just above the plasmon, is looked for only where the plasmon lies under 5 eV.", "At 633 nm, by axis, ε is −9.8 + 26i along a, 8.5 + 30i along b and 7.0 + 33i along c. Depending on the polarisation, it reflects 66% along a, 57% along b and 59% along c, a contrast of 9 points.", "The absorption of a small sphere of it in water has no strong, clear peak between 0.5 and 5 eV, but rises to 60 μm² per μm³ by 5 eV. The sphere's plasmon needs ε₁ near −3.5 and a small ε₂.", "From 1.31 eV to 2.13 eV, ε₁ is negative for one polarisation and positive for another, and that is the widest of several such stretches. But to count as hyperbolic it has to be larger in size than ε₂ in both, and no such range is 0.05 eV wide. Within that stretch it comes nearest at 1.88 eV, where ε is −9.5 + 29i along a, 8.9 + 27i along b and 9.1 + 31i along c."]}, "run_times": {"this_property": ["r²SCAN single point with independent-particle optics (8 atoms, 420 k-points, 210-point k-mesh for the optics, 150 bands, k·p interpolation between the k-points): 92 s on 4 vCPUs (AMD EPYC)."]}}